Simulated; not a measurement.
{"formula": "YMgGe", "space_group": "I4/mmm", "property": "electric field gradients and quadrupole couplings", "method": {"name": "r²SCAN", "program": "dft", "known_error": "In our tests on 74 crystals, 83 quadrupole couplings of various elements lay typically 10% from the measured ones, and within 25% four times in five, though small ones can be far off."}, "notes": ["The gradients are for atoms at rest. Vzz is the tensor's principal value of largest size. A coupling is the size of eQVzz/h, for the isotope's tabulated quadrupole moment Q (Stone, IAEA, INDC(NDS)-0833, 2021)."], "caution": "Some of these results are doubtful; see the notes after them.", "structure": {"cell": {"a": 4.181, "c": 15.26}, "sites": [["Y", "4e", 0, 0, 0.1696], ["Mg", "4c", 0, 0.5, 0], ["Ge", "4e", 0, 0, 0.3652]], "relaxed_in": "r²SCAN", "starting_structure": "a guess, made by putting other elements into another crystal's structure, and relaxing or resizing it with learned potentials"}, "values": {"sites": {"Y": {"Vzz_1e21_V_per_m2": 2.32, "asymmetry": 0.0}, "Mg": {"Vzz_1e21_V_per_m2": 0.46, "asymmetry": 0.28, "Vzz_axis": "at right angles to c", "isotope": "25Mg", "quadrupole_coupling_size_MHz": 2.22, "highest_NQR_line_MHz": 0.656}, "Ge": {"Vzz_1e21_V_per_m2": 4.02, "asymmetry": 0.0, "isotope": "73Ge", "quadrupole_coupling_size_MHz": 19.1, "highest_NQR_line_MHz": 3.18}}}, "ground_state": {"method": "r²SCAN", "program": "dft", "energy_above_hull_meV_per_atom": 0, "magnetic_order": "none"}, "notes_on_the_results": {"notes": ["At Y and Ge, a coarser mesh of k-points may change the gradient by up to a quarter, or by 0.04 × 10²¹ V/m² where it is small."]}, "run_times": {"this_property": ["r²SCAN single point with electric field gradients (6 atoms, 3,087 k-points): 8 s on 16 vCPUs (AMD EPYC).", "r²SCAN single point with electric field gradients (6 atoms, 1,728 k-points): 18 s on 4 vCPUs (AMD EPYC).", "Together these used 3.3 vCPU-minutes."]}}